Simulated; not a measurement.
{"formula": "Y(BH4)3", "space_group": "Fm-3c", "property": "point defect", "of": {"defect": "interstitial Li"}, "method": {"name": "HSE06 supercell at one k-point, with the atoms held where r²SCAN left them after a search in PBEsol, and corrected for its size", "program": "VASP 6.6.1, with our DFT code for the band gap and the permittivities, and pydefect 0.10.1 for the correction"}, "notes": ["Charges from +1 to −1 were calculated, in a supercell of 128 atoms whose images lie 11.0 Å apart. There, at one mean-value k-point, away from Γ, VASP relaxed five defect structures with PBEsol, and then, with r²SCAN, the best at each charge that the defect held. A relaxation stops, often at its first step in the second functional, once it is predicted to gain under 4 meV more in the first or 8 meV in the second, and that gain is counted. One that runs out of steps may have up to 50 meV left. The size correction (after Kumagai and Oba) uses a static permittivity of 5.0.", "Only its likeliest places were calculated, so a lower one may have been missed. Only the nearest neighbours are listed, so longer bonds may be left out.", "The remaining notes are on the crystal's structure and ground state.", "The gap in r²SCAN is typically 20 to 30% too narrow, by our tests."], "caution": "Some of these results are doubtful; see the notes after them.", "structure": {"cell": {"a": 10.993}, "sites": [["Y", "8b", 0, 0, 0], ["B", "24c", 0.25, 0, 0], ["H", "96i", 0, 0.0927, 0.1886]], "relaxed_in": "r²SCAN", "starting_structure": "a calculated one from the Open Quantum Materials Database"}, "values": {"host_band_gap_eV": 5.89, "stable_charges": [1, 0], "transition_levels": [{"charges": "+1/0", "above_valence_band_eV": 5.4, "below_conduction_band_eV": 0.49}]}, "ground_state": {"method": "r²SCAN", "program": "our DFT code", "energy_above_hull_meV_per_atom": 0, "magnetic_order": "none"}, "notes_on_the_results": {"notes": ["VASP then ran HSE06 on two of the defect's structures and on the perfect cell, with the atoms held. Those are the states that were stable in r²SCAN or might become so, and the hybrid hasn't tested any other charge. The valence-band top is the perfect cell's highest level, moved by r²SCAN's step from its k-point to the true top, and the gap of 5.9 eV is HSE06's by our DFT code.", "As the Fermi level rises through the gap, the defect's charge goes from +1 to 0. (+1/0) lies 5.40 eV above the valence-band top and 0.49 eV below the conduction-band bottom. No negative state was found to be stable in the gap.", "Counting from the valence-band top, the study from r²SCAN's energies, in the same gap, has (+1/0) at 5.27 eV.", "At a charge of +1, it has 4 H at 1.97 Å. At a charge of 0, with one unpaired electron and 81% of the atoms' spin on four Y, it has 4 H at 1.91 to 1.99 Å.", "HSE06 often makes so wide a gap too narrow, by a few tenths of an eV or, in the widest, by over 2 eV, so levels may lie further from one edge or both than is given, and one just inside the true gap may be missed."], "on_the_method": {"known_error": "This sort of defect wasn't checked systematically, but donors' levels deeper than 0.1 eV were 0.3 eV from measured ones on average, and anion vacancies' 0.5 eV."}}, "run_times": {"this_property": ["Our DFT code, r²SCAN single point (32 atoms, 3×3×3 k-mesh): 4 s on 4 vCPUs (AMD EPYC).", "Our DFT code, HSE06 single point (32 atoms, 16 k-points): 14 s on 16 vCPUs (Intel Xeon).", "Our DFT code, r²SCAN single point with band energies (32 atoms, 4×4×4 k-mesh, bands at 4 k-points): 4 s on 4 vCPUs (AMD EPYC).", "Our DFT code, r²SCAN DFPT Γ-point phonons, permittivity and Born charges with their ground state (32 atoms, 3×3×3 k-mesh, further k-points of its own for the field's response): 15 s on 16 vCPUs (AMD EPYC).", "pydefect, finite-size charge corrections, 6 runs: 2 to 4 s each on 4 vCPUs, summing to 16 s.", "Its runs, timed or not, include those on the perfect crystal, and the semilocal search for the defect's structures."]}}